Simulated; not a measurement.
{"formula": "Cr2O3", "space_group": "R-3c", "property": "a structure, formation energy and energy above competing phases from up to four learned potentials", "method": {"name": "a look by learned potentials, starting from the crystal as relaxed in r²SCAN+U (U = 1 eV on Cr)", "program": "UPET 0.3.1; MACE 0.3.16; ASE 3.30", "run_in": "the learned potential PET-OMATPES", "as_run": ["Learned potentials relaxed the crystal again, with its symmetry kept, so the structure and all values here come from their relaxations and not from DFT's. They give no moments and no gap. This is PET-OMATPES's structure."], "in_general": "Up to four learned potentials, and not DFT, relax the crystal, its elements and its likeliest competing phases: PET-MAD 1.6 and PET-OMATPES, which learned r²SCAN, and PET-OMat and MACE-MPA-0, which learned PBE. The first that suits it gives the values. None has dispersion or tells magnetic orders apart. For nine in ten dense, nonmagnetic crystals, volume was within 1% of r²SCAN's, and energy above competing phases within 25 meV per atom. ASE relaxes each structure, and our own scripts compare their energies. A gas is taken as a solid, with a fixed correction to r²SCAN's gas in the potentials that learned that functional."}, "notes": ["potential | learned from | space group | volume (Å³ per atom) | formation energy (eV per atom) | height above the lowest mixture (meV per atom) | height above the formula's lowest other listed structure (meV per atom)", "PET-OMATPES learned plain r²SCAN, with no Hubbard U and no fitted references, so its energies aren't on the scale of a ground state in r²SCAN+U.", "Fixed settings of the potentials' relaxations of a crystal and its competing phases, unless a run says otherwise: BFGS moves the atoms and the cell together, in steps of up to 0.15 Å, until the forces are under 0.003 eV/Å or ten energies in a row lie within 0.04 meV per atom. It stops after 300 steps, or fewer in a cell of over 20 atoms, and has then settled only if its energy moved by under 2 meV per atom in the last fifth of those steps."], "caution": "Some of these results are doubtful; see the notes after them.", "structure": {"cell": {"a": 4.966, "c": 13.635}, "sites": [["Cr", "12c", 0, 0, 0.1525], ["O", "18e", 0.3057, 0, 0.25]], "relaxed_in": "r²SCAN+U (U = 1 eV on Cr)", "starting_structure": "a measured one from the Crystallography Open Database"}, "values": {"volume_in_a_learned_potential_at_its_own_relaxed_structure_in_Å³_per_atom": 9.78, "formation_energy_in_a_learned_potential_at_its_own_relaxed_structures_in_eV_per_atom": -2.479, "energy_above_competing_phases_in_a_learned_potential_at_its_own_relaxed_structures_in_meV_per_atom": -131}, "notes_on_the_results": {"notes": ["Learned potentials relaxed the crystal again, with its symmetry kept, so the structure and all values here come from their relaxations and not from DFT's. They give no moments and no gap. This is PET-OMATPES's structure.", "Relaxed Cr₂O₃: space group R-3c, 10 atoms in the primitive cell, 9.78 Å³ per atom, 5.16 g/cm³", "{\"group\": \"R-3c\", \"cell\": {\"a\": 5, \"c\": 13.56}, \"sites\": [[\"Cr\", \"12c\", 0, 0, 0.1503], [\"O\", \"18e\", 0.3018, 0, 0.25]]}", "Neighbours: Cr has 6 O (3 at 1.97 and 3 at 2.03 Å) [CrO₆ octahedron, angles 80 to 100°]. O has 4 Cr (2 at 1.97 and 2 at 2.03 Å). The shortest Cr–Cr distance is 2.70 Å.", "PET-OMATPES | r²SCAN | R-3c | 9.78 | −2.479 | −131 | −39", "PET-OMat | PBE | R-3c | 10.30 | not given | not given | −29", "MACE-MPA-0 | PBE | R-3c | 10.25 | not given | not given | −36", "Each potential's energies are on its own scale. It relaxed the elements too, and the listed phases that were likeliest to compete: 4 compounds of other formulas and 2 other structures of this formula. In PET-OMATPES the energy above these competing phases is −131 meV per atom, which is the height above the mixture.", "PET-MAD is left out, since it learned from calculations without spin. PET-OMat and MACE-MPA-0 learned the oxides and fluorides of Cr with a Hubbard U and the metal without, so those energies can't be compared. Given the above, the following numbers count as no result, and can be far off. PET-MAD gave a volume of 8.83 Å³ per atom, a formation energy of −1.936 eV per atom, a height of −81 meV per atom above the lowest mixture and a height of −93 meV per atom above the formula's lowest other listed structure. PET-OMat gave a formation energy of −1.123 eV per atom and a height of −131 meV per atom above the lowest mixture. MACE-MPA-0 gave a formation energy of −1.041 eV per atom and a height of −89 meV per atom above the lowest mixture.", "In PET-OMATPES, the lowest mixture is 53% Cr₃O₅ (structure by analogy, space group C2/c) and 47% Cr₃O₄ (structure by analogy, space group Fd-3m, relaxed from I4_1/amd), by atoms. In PET-OMat, MACE-MPA-0 and PET-MAD, it is 96% Cr₃O₅ (structure by analogy, space group C2/c) and 4% elemental Cr (space group Im-3m), by atoms. In PET-OMATPES and PET-MAD, the formula's lowest other listed structure is Cr₂O₃ (from the Materials Project, space group Pbcn). In PET-OMat and MACE-MPA-0, it is Cr₂O₃ (from the Materials Project, space group Ia-3).", "Relaxing the crystal took 4 steps in PET-OMATPES (from PET-OMat's result), 10 steps in PET-OMat and 10 steps in MACE-MPA-0."]}, "run_times": {"this_calculation": ["The learned potentials MACE-MPA-0, PET-MAD, PET-OMat and PET-OMATPES, relaxation in each, 11 runs: from 18 s (10 atoms) to 48 s (8 atoms) on 4 vCPUs (AMD EPYC), summing to 6.1 min."]}}